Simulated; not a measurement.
{"material": "amorphous Al₅₆Hf₄₄ oxynitride with 30% N", "family": "amorphous high-κ oxides", "design": {"base": "Al", "second": "Hf", "second_percent": 44, "third": null, "third_percent": 0, "fourth": null, "fourth_percent": 0, "nitrogen": 30}, "nominal_atomic_percent": {"Al": 22.44, "Hf": 17.63, "N": 17.98, "O": 41.95}, "method": "One cell of this glass, which learned potentials quenched from the melt and DFT then relaxed. One cell's values scatter about the glass's. Springs kept the hot anions from pairing. So fast a quench leaves more disorder than a real glass has, and the composition may really crystallise or unmix. VASP then calculated the cells in r²SCAN+rVV10 at one k-point, without spin. A cell counts as relaxed if no force is over 0.15 eV/Å. A learned potential proposes how the ions follow a strain or a field, and directions in which it slides are pinned. That can leave one cell's modulus a fifth too high. The moduli are Voigt's averages, an upper bound. Neighbours are counted within 1.32 times the cation's usual distance to its three nearest anions, and their means are over the cations. The mean bond length averages each kind of bond's median. The formation energy is from the elements' crystals and molecules, whose runs had their own cutoff and k-meshes, with no correction. The electrons' responses are plain r²SCAN's. The spectrum is of independent electrons on a finer mesh, with the empty bands raised by HSE06's shift. Tauc's line is fitted where α is 30,000 to 200,000 per cm, and no gap is given where it ends well below the cells' lowest transitions. The index is at 633 nm, from ε∞ in a finite field, with that spectrum's dispersion.", "check_against_measurements": {"summary": "Against measurements on dense films and bulk glasses of oxides and oxynitrides, this method's mean error, and its root-mean-square error in a change, were: density 1% low and 5% (45 cases); Young's modulus 18% low and 21% (29 cases); index 1% high and 3% (34 cases); dielectric constant κ 3% low and 37% (76 cases); Tauc gap 13% low and 23% (31 cases, and 1 with no value). Over amorphous materials of all sorts, they were 1% high and 2% for 50 bond lengths, and 1% high and 13% for 53 coordination numbers. No formation energy or thermal conductivity was compared.", "properties": {"density": {"bar": "met", "least_change_taken_as_resolved": "12%"}, "Young's modulus": {"bar": "missed, with an error in a change of 21% (23% among films), against a bar of 11% and 64% for predicting no change", "least_change_taken_as_resolved": "26%"}, "refractive index": {"bar": "missed, with an error in a change of 4.1% among films, against a bar of 3.5% and 19% for predicting no change", "least_change_taken_as_resolved": "7%"}, "dielectric constant κ": {"bar": "missed, with an error in a change of 37% (45% among films), against a bar of 15% and 90% for predicting no change", "least_change_taken_as_resolved": "57%"}, "Tauc gap": {"bar": "missed, with an error in a change of 23%, against a bar of 9% and 39% for predicting no change", "least_change_taken_as_resolved": "26%"}, "mean bond length": {"bar": "missed, with an error in a change of 2.7% among films, against a bar of 2% and 22% for predicting no change", "least_change_taken_as_resolved": "4%"}, "mean coordination number": {"bar": "missed, with an error in a change of 13% (15% among films), against a bar of 10% and 69% for predicting no change", "least_change_taken_as_resolved": "17%"}}}, "atoms_in_the_cell": {"Al": 22, "Hf": 17, "N": 18, "O": 40}, "density_g_per_cm3": 6.555, "youngs_modulus_gpa": 151.961, "mean_coordination": 5.026, "mean_bond_length_angstrom": 1.981, "formation_energy_ev_per_atom": -2.785, "bulk_modulus_gpa": 110.274, "shear_modulus_gpa": 59.812, "failures": [], "structure_from_the_learned_potential": {"cubic_cell_side_angstrom": 10.47, "positions_angstrom": {"Al": [[0.834, 1.698, 3.548], [9.573, 8.243, 8.832], [2.991, 6.804, 3.611], [8.935, 2.539, 5.088], [9.151, 7.924, 1.212], [5.604, 3.602, 2.105], [1.213, 5.446, 7.672], [6.045, 6.19, 3.997], [8.245, 10.418, 10.427], [0.672, 1.192, 1.106], [4.941, 8.963, 4.81], [6.694, 7.762, 9.412], [8.444, 5.464, 8.455], [8.918, 6.982, 3.672], [5.767, 9.715, 1.874], [1.746, 8.148, 6.341], [7.6, 5.194, 1.192], [5.051, 6.887, 1.244], [4.642, 1.232, 6.7], [7.484, 7.782, 6.367], [2.7, 10.116, 1.389], [0.795, 9.034, 3.381]], "Hf": [[4.361, 1.421, 3.687], [7.414, 0.243, 7.469], [10.266, 2.832, 7.644], [10.089, 4.027, 0.325], [5.979, 3.932, 6.403], [10.322, 10.302, 6.788], [2.34, 3.617, 5.335], [4.172, 6.746, 6.819], [8.061, 2.087, 2.101], [2.62, 3.957, 0.988], [8.121, 9.902, 3.915], [4.187, 9.06, 8.993], [0.258, 4.584, 3.171], [1.845, 6.971, 0.399], [4.945, 5.111, 9.423], [2.497, 1.946, 8.917], [7.142, 2.841, 9.262]], "N": [[6.589, 3.544, 0.584], [3.698, 5.799, 0.683], [4.917, 7.132, 8.729], [4.919, 0.214, 5.286], [9.092, 3.007, 9.258], [8.209, 9.449, 5.926], [0.969, 2.786, 1.99], [6.779, 4.607, 8.183], [1.055, 1.164, 7.696], [8.089, 7.256, 8.096], [0.289, 3.157, 4.853], [8.941, 3.96, 2.089], [9.052, 1.284, 3.704], [8.978, 1.55, 6.672], [1.207, 0.077, 2.475], [9.458, 8.658, 2.995], [4.208, 0.03, 2.274], [0.984, 5.354, 1.332]], "O": [[6.273, 9.066, 3.498], [1.695, 6.193, 9.119], [8.055, 8.628, 10.468], [1.905, 7.808, 2.633], [9.441, 1.028, 0.718], [7.117, 0.868, 9.491], [9.97, 5.014, 7.598], [3.83, 3.354, 9.812], [6.41, 6.274, 0.192], [9.109, 10.002, 8.605], [1.78, 3.762, 7.28], [6.188, 1.951, 7.324], [5.717, 7.918, 6.041], [3.109, 8.58, 7.414], [2.391, 5.113, 3.944], [4.718, 7.032, 3.027], [3.37, 7.924, 4.976], [5.448, 8.543, 0.588], [10.271, 6.155, 4.236], [2.45, 1.837, 4.342], [2.04, 6.371, 6.425], [0.359, 8.404, 7.537], [6.313, 5.126, 2.637], [10.443, 7.968, 10.459], [2.126, 0.866, 0.105], [6.185, 9.315, 8.418], [1.271, 3.312, 9.836], [7.564, 6.809, 4.77], [4.227, 2.786, 5.861], [0.931, 9.306, 5.19], [3.934, 3.205, 2.368], [7.584, 3.647, 5.32], [8.316, 6.631, 2.05], [2.86, 8.834, 0.12], [4.219, 4.869, 7.547], [5.137, 5.457, 5.289], [7.301, 0.107, 1.624], [8.832, 5.521, 10.225], [3.952, 0.665, 8.23], [6.238, 2.254, 3.1]]}}, "structure_relaxed_by_dft": {"cubic_cell_side_angstrom": 10.462, "positions_angstrom": {"Al": [[0.819, 1.701, 3.542], [9.56, 8.221, 8.82], [2.989, 6.79, 3.603], [8.935, 2.538, 5.092], [9.143, 7.908, 1.206], [5.604, 3.592, 2.128], [1.214, 5.427, 7.67], [6.048, 6.183, 4.005], [8.274, 10.411, 10.4], [0.698, 1.215, 1.09], [4.933, 8.942, 4.777], [6.671, 7.764, 9.417], [8.417, 5.463, 8.453], [8.915, 6.997, 3.675], [5.779, 9.707, 1.861], [1.735, 8.128, 6.321], [7.593, 5.183, 1.204], [5.054, 6.885, 1.262], [4.635, 1.221, 6.682], [7.474, 7.78, 6.358], [2.704, 10.112, 1.382], [0.8, 9.03, 3.362]], "Hf": [[4.351, 1.425, 3.681], [7.395, 0.239, 7.468], [10.241, 2.822, 7.659], [10.084, 4.04, 0.322], [5.965, 3.919, 6.401], [10.305, 10.281, 6.779], [2.328, 3.622, 5.338], [4.158, 6.741, 6.795], [8.058, 2.1, 2.078], [2.623, 3.945, 0.994], [8.114, 9.911, 3.886], [4.17, 9.066, 8.971], [0.246, 4.598, 3.18], [1.849, 6.967, 0.401], [4.911, 5.144, 9.4], [2.504, 1.961, 8.893], [7.107, 2.831, 9.265]], "N": [[6.634, 3.501, 0.636], [3.695, 5.795, 0.712], [4.902, 7.136, 8.709], [4.952, 0.206, 5.268], [9.056, 3.003, 9.269], [8.218, 9.445, 5.91], [0.971, 2.798, 1.99], [6.752, 4.604, 8.19], [1.044, 1.159, 7.697], [8.065, 7.253, 8.086], [0.291, 3.171, 4.859], [8.945, 3.978, 2.097], [9.071, 1.289, 3.704], [8.962, 1.538, 6.675], [1.215, 0.086, 2.459], [9.455, 8.663, 2.975], [4.223, 0.045, 2.26], [0.984, 5.359, 1.334]], "O": [[6.277, 9.053, 3.48], [1.727, 6.159, 9.115], [8.048, 8.622, 10.459], [1.907, 7.797, 2.618], [9.452, 1.042, 0.715], [7.113, 0.854, 9.493], [9.959, 5.005, 7.626], [3.837, 3.363, 9.809], [6.392, 6.26, 0.196], [9.1, 9.985, 8.602], [1.773, 3.74, 7.289], [6.17, 1.951, 7.328], [5.705, 7.908, 6.019], [3.089, 8.565, 7.404], [2.405, 5.101, 3.925], [4.725, 7.042, 3.045], [3.349, 7.917, 4.974], [5.454, 8.531, 0.578], [10.276, 6.18, 4.247], [2.444, 1.839, 4.328], [2.023, 6.346, 6.41], [0.343, 8.377, 7.515], [6.298, 5.124, 2.638], [10.436, 7.952, 10.442], [2.159, 0.886, 0.101], [6.175, 9.307, 8.399], [1.257, 3.284, 9.834], [7.563, 6.803, 4.769], [4.211, 2.773, 5.861], [0.918, 9.29, 5.176], [3.935, 3.204, 2.385], [7.582, 3.645, 5.33], [8.308, 6.624, 2.057], [2.864, 8.83, 0.117], [4.198, 4.86, 7.531], [5.14, 5.446, 5.289], [7.319, 0.11, 1.633], [8.806, 5.521, 10.216], [3.951, 0.661, 8.217], [6.241, 2.237, 3.117]]}}, "run_times": ["melt and quench on the learned potential PET-MAD-S 1.6 (with VASP's single points, to correct its pressure), 5 runs (97 to 102 atoms): 5,913 to 11,270 s each on 4 vCPUs (AMD EPYC, Intel Xeon).", "r²SCAN+rVV10 relaxation in VASP, 6 runs (97 to 102 atoms): 201 to 772 s each on 16 vCPUs (AMD EPYC, Intel Xeon).", "r²SCAN response to a field in VASP, 4 runs (100 to 102 atoms): 997 to 2,195 s each on 16 vCPUs (AMD EPYC).", "r²SCAN+rVV10 force constants in VASP, 4 runs (100 to 102 atoms): 431 to 805 s each on 16 vCPUs (AMD EPYC, Intel Xeon).", "r²SCAN+rVV10 elastic constants in VASP, 6 runs (97 to 102 atoms): 708 to 1,314 s each on 16 vCPUs (AMD EPYC, Intel Xeon).", "HSE06 levels in VASP, 4 runs (100 to 102 atoms): 158 to 225 s each on 16 vCPUs (AMD EPYC).", "r²SCAN optical spectrum in VASP, 4 runs (100 to 102 atoms): 356 to 676 s each on 16 vCPUs (AMD EPYC, Intel Xeon).", "melt and quench on the learned potential PET-MAD-S 1.6 (100 atoms): 3,540 s on 4 vCPUs (Intel Xeon)."]}